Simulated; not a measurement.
{"formula": "LaI2Cl", "space_group": "Cmcm", "property": "spin–orbit splittings at the band edges", "method": {"name": "r²SCAN with spin–orbit coupling", "program": "dft", "known_error": "In our tests on 11 semiconductors with no atom heavier than tellurium, r²SCAN's split-off energies were typically 5% under the measured ones (in Carrier and Wei, arXiv:cond-mat/0403409), while its gaps are usually too narrow, and its spin splittings have had only one test against measurement (Sakano et al., arXiv:1205.3005)."}, "notes": ["The bands, and so the gap, were made self-consistent with spin–orbit coupling, with no atom moved.", "The crystal has an inversion, which with time reversal keeps every level twofold, so no band's spins are split.", "Coordinates of k are in the reciprocal axes of the conventional cell.", "The remaining notes are on the crystal's structure and ground state.", "The gap of a halide in r²SCAN+rVV10 is typically 25 to 35% too narrow, by our tests.", "With spin–orbit coupling a gap in r²SCAN+rVV10 is usually too narrow, so it needn't be nearer the real one than the gap without."], "structure": {"cell": {"a": 4.283, "b": 13.728, "c": 9.89}, "sites": [["La", "4c", 0, 0.2386, 0.25], ["I", "8f", 0, 0.1365, 0.5622], ["Cl", "4c", 0, 0.6066, 0.25]], "relaxed_in": "r²SCAN+rVV10", "starting_structure": "a calculated one from the Alexandria database"}, "values": {"r²SCAN_gap_without_the_coupling_eV": 2.93, "r²SCAN_gap_with_the_coupling_eV": 2.75, "valence_top_at": "Γ", "conduction_bottom_at": "zone-boundary point k = (0, 1, 0)", "valence_spin_splitting_meV": 0, "valence_spin_splitting_coefficient_α_eV_Å": 0, "conduction_spin_splitting_meV": 0, "conduction_spin_splitting_coefficient_α_eV_Å": 0}, "ground_state": {"method": "r²SCAN+rVV10", "program": "dft", "energy_above_hull_meV_per_atom": 29, "magnetic_order": "none"}, "notes_on_the_results": {"notes": ["Without the coupling, neither edge is a threefold level that lies clear of the other bands, so no split-off energy is given."]}, "run_times": {"this_property": ["r²SCAN single point, 2 runs (8 atoms): 11 s (48 k-points) and 20 s (144 k-points) on 4 vCPUs (Intel Xeon).", "r²SCAN single point with band energies, 2 runs (8 atoms, 48 k-points): 14 s (bands at 9 k-points) and 22 s (bands at 62 k-points) on 4 vCPUs (Intel Xeon).", "r²SCAN+SOC single point with band energies (8 atoms, 48 k-points, with a search for the band edges over many further k-points): 16 s on 16 vCPUs (Intel Xeon).", "Together these used 8.7 vCPU-minutes."]}}